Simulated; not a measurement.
{"formula": "KF·2H2O", "space_group": "Pmc2_1", "property": "band gap under pressure", "method": {"name": "r²SCAN+rVV10, from cells of slightly less and more volume with the shape and atoms relaxed, at 0 K", "program": "dft", "known_error": "In our tests of r²SCAN on nine mostly stiff crystals without moments, the gap's dE/d ln V was on average 1.0 eV from the measured one and its dE/dP 7 meV per GPa, though a soft crystal's error per GPa can be many times that."}, "notes": ["Its molecules, chains or layers are only weakly bound to one another, so the modulus, and any slope per GPa, is rough.", "The remaining notes are on the crystal's structure and ground state.", "The gap in r²SCAN+rVV10 is typically 20 to 30% too narrow, by our tests."], "structure": {"cell": {"a": 4.054, "b": 5.099, "c": 8.654}, "sites": [["K", "2a", 0, 0.1093, 0], ["O", "2a", 0, 0.3009, 0.2903], ["O", "2b", 0.5, 0.2068, 0.6048], ["H", "2b", 0.5, 0.2739, 0.7106], ["H", "2b", 0.5, 0.3621, 0.5386], ["H", "4c", 0.1906, 0.4054, 0.3228], ["F", "2b", 0.5, 0.4028, 0.893]], "relaxed_in": "r²SCAN+rVV10", "starting_structure": "a calculated one from the Materials Project"}, "values": {"gap_slope_with_pressure_meV_per_GPa": 74.8, "gap_slope_with_log_volume_eV": -1.97, "least_direct_gap_slope_with_log_volume_eV": -2.11, "hydrostatic_bulk_modulus_GPa": 26.3}, "ground_state": {"method": "r²SCAN+rVV10", "program": "dft", "energy_above_hull_meV_per_atom": 0, "band_gap_eV": 5.86, "magnetic_order": "none"}, "notes_on_the_results": {"notes": ["With 2% less and more volume (steps of 0.02 in ln V), and the shape and atoms relaxed, the pressure changes by +0.55 and −0.50 GPa, which is a bulk modulus of 26.3 GPa. Each 1% of volume changes a by 0.33%, b by 0.32% and c by 0.35%.", "The r²SCAN+rVV10 gap changes by +40 meV when squeezed and by −39 meV when stretched, so dE/d ln V is −1.97 eV and dE/dP is 74.8 meV per GPa.", "The least direct gap changes by +43 meV when squeezed and by −41 meV when stretched, so its dE/d ln V is −2.11 eV and its dE/dP is 80.1 meV per GPa."]}, "run_times": {"this_property": ["r²SCAN+rVV10 relaxation in a fixed cell, 8 runs (16 atoms, 210 k-points): from 8 s (1 step) to 17 s (5 steps) on 16 vCPUs (AMD EPYC), summing to 96 s.", "r²SCAN+rVV10 single point with band energies, 3 runs (16 atoms, 48 k-points, bands at 59 k-points): 7 to 10 s each on 16 vCPUs (AMD EPYC), summing to 25 s.", "Together these used 32 vCPU-minutes."]}}